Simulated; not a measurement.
{"formula": "Mg7In3", "space_group": "C2/m", "property": "plasma frequency and Fermi velocity", "method": {"name": "r²SCAN", "program": "The DFT code and BoltzTraP2 26.3.1", "known_error": "In our tests on 28 metals, its plasma frequencies missed the measured ones by 13% in the median and were mostly too high, most of all in the magnets Fe and FeSn, at 1.7 and 2.6 times the measured."}, "notes": ["BoltzTraP2 interpolated the bands from 5521 irreducible k-points. The sums over the Fermi surface are at 300 K, without spin–orbit coupling. The plasma frequency is Drude's, unscreened. All electrons are taken to have one mean free path λ, which isn't calculated. Correlations that make electrons heavier are left out."], "structure": {"cell": {"a": 16.075, "b": 4.509, "c": 6.316, "beta": 102.42}, "sites": [["Mg", "2a", 0, 0, 0], ["Mg", "4i", 0.2012, 0, 0.6108], ["Mg", "4i", 0.3966, 0, 0.187], ["Mg", "4i", 0.4043, 0, 0.691], ["In", "2c", 0, 0, 0.5], ["In", "4i", 0.1979, 0, 0.1174]], "relaxed_in": "r²SCAN", "starting_structure": "a calculated one from the Alexandria database"}, "values": {"plasma_frequency_eV": 6.74, "rms_fermi_velocity_1e5_m_per_s": 10.0, "resistivity_times_mean_free_path_1e-16_ohm_m2": 11.4, "lowest_plasma_frequency_eV": 6.53, "highest_plasma_frequency_eV": 6.98, "resistivity_times_mean_free_path_along_best_axis_1e-16_ohm_m2": 10.8, "resistivity_times_mean_free_path_along_worst_axis_1e-16_ohm_m2": 12.0}, "ground_state": {"method": "r²SCAN", "program": "dft", "energy_above_hull_meV_per_atom": 9, "magnetic_order": "none"}, "notes_on_the_results": {"notes": ["The plasma frequency is 6.98 eV along b, 6.70 normal to the ab plane and 6.53 along a, with a root mean square of 6.74. On their own k-mesh, these sums have 0.39 states per eV and atom at the Fermi level.", "The resistivity times λ is 10.8 × 10⁻¹⁶ Ω m² along b, 11.5 at 16° from the normal to the ab plane and 12.0 at 16° from a, with a harmonic mean of 11.4."]}, "run_times": {"this_property": ["r²SCAN single point with band energies, 11 runs (10 atoms, 200 k-points): from 10 s (bands at 104 k-points) to 42 s (bands at 1,876 k-points) on 16 vCPUs (AMD EPYC), summing to 3.8 min.", "BoltzTraP2, band interpolation and Boltzmann transport, 4 runs (10 atoms): from 15 s (9 bands, 104 irreducible k-points) to 21 s (10 bands, 1,876 irreducible k-points) on 4 vCPUs (AMD EPYC), summing to 68 s.", "BoltzTraP2, band interpolation and Boltzmann transport (10 atoms, 10 bands, 5,521 irreducible k-points): 2.0 min on 32 vCPUs (AMD EPYC).", "Together these used 2.1 vCPU-hours."]}}